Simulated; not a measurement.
{"formula": "Ca2SnGeSe4", "space_group": "P2/m", "property": "band gap", "method": {"name": "HSE06, without phonons or spin–orbit coupling, but for the values that name the coupling", "program": "dft", "known_error": "In our tests on 150 semiconductors to which it gave 1 to 4 eV, HSE06 missed the measured gap by 0.3 eV on average, and was up to about 1 eV too narrow in ionic ones."}, "notes": ["The change that spin–orbit coupling makes to the gap is from HSE06 made self-consistent with it.", "Coordinates of k are in the reciprocal axes of the conventional cell."], "structure": {"cell": {"a": 7.2, "b": 4.152, "c": 7.248, "beta": 109.29}, "sites": [["Ca", "1a", 0, 0, 0], ["Ca", "1e", 0.5, 0.5, 0], ["Sn", "1f", 0, 0.5, 0.5], ["Ge", "1g", 0.5, 0, 0.5], ["Se", "2m", 0.2585, 0, 0.7521], ["Se", "2n", 0.2592, 0.5, 0.2543]], "relaxed_in": "r²SCAN+rVV10", "starting_structure": "a calculated one from the Alexandria database"}, "values": {"band_gap_eV": 1.47, "gap_type": "direct", "valence_top_at": "zone-boundary point k = (0, 0, 0.5)", "conduction_bottom_at": "zone-boundary point k = (0, 0, 0.5)", "least_direct_gap_eV": 1.47, "band_gap_with_spin_orbit_eV": 1.44, "least_direct_gap_with_spin_orbit_eV": 1.44}, "ground_state": {"method": "r²SCAN+rVV10", "program": "dft", "energy_above_hull_meV_per_atom": 103, "band_gap_eV": 1.19, "band_gap_with_spin_orbit_eV": 1.15, "magnetic_order": "none"}, "run_times": {"this_property": ["HSE06 single point with band energies (8 atoms, 80 k-points, bands at 2 k-points): 21 s on 16 vCPUs (AMD EPYC).", "HSE06 single point (8 atoms, 16 k-points): 7 s on 16 vCPUs (AMD EPYC).", "HSE06+SOC single point (8 atoms, 16 k-points): 45 s on 16 vCPUs (AMD EPYC).", "Together these used 19 vCPU-minutes."]}}